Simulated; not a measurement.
{"fragment": "HN(CH3)2", "formula": "C2H7N", "face": "NiSi₂(111)", "about": "Part of a network of reactions for the thermal atomic layer deposition of NiSi2 on itself. The slab was cut from the crystal at rev-vdW-DF2's lattice (a = 5.437 Å), and is 10.9 Å thick, with its lowest 50% of atoms held and Si outermost. In rev-vdW-DF2 it had the lowest surface energy of 18 endings of 9 low-index faces that aren't polar, each in its smallest cell, at chemical potentials midway between those of the film's equilibria with its two neighbouring solids. In rev-vdW-DF2's tests of this slab with Cl, CO and an adatom, a finer k-mesh than the energies' moved an energy of adsorption by up to 0.02 eV (2.5%), a wider cell (where the site was the same) by 0.009 eV (1.1%), and more held layers by 0.01 eV (1.2%), where the percentages are of those energies' mean size.", "method": "Plane-wave PAW DFT. rev-vdW-DF2 made the structures and vibrations, from starts that learned potentials proposed, and r²SCAN+rVV10, optB88-vdW and RPBE are single points on those structures. optB88-vdW is close kin to rev-vdW-DF2, so their agreement shows little, and RPBE has no dispersion, so it binds large fragments too weakly. A star marks what is adsorbed. Each fragment is alone in its cell on a clean face, where a film that grows is crowded and rough. Energies are electronic, with no zero-point energy unless they say so. The slab is Ni36Si72, with its lowest 54 atoms held, in a cell of 1.15 nm² by 27.5 Å, with a dipole correction. Its k-mesh is 2×2 shifted for structures and 3×3 shifted for energies, which are extrapolated from a Gaussian smearing of 0.2 eV. Each energy had a search for lower electronic states. rev-vdW-DF2's also tested for a magnet, and the other methods have spin only where it found one. Free molecules and solids were relaxed in rev-vdW-DF2 too, in cells and meshes of their own, and each method has one cutoff for them and the slab. Atoms count as bonded within 1.22 times the sum of their covalent radii plus 0.1 Å, and hollows of different stacking aren't told apart. Wavenumbers are with the slab held still, so by the reduced mass the stretch of a bond to one of its atoms is too low, by up to about half where that atom is much the lighter.", "search": "The learned potential PET-MAD relaxed 112 starts, which were made by docking it at random sites. It then tried 64 changes to the lowest. Another learned potential relaxed 144 more starts. DFT relaxed 1 of the proposed structures.", "known_errors": ["Against 9 binding energies of H, O and small molecules on Ru, Rh and Ir, derived from measurements, the mean absolute error was 0.33 eV (29% of the mean size) in rev-vdW-DF2, 0.49 (43%) in r²SCAN+rVV10, 0.33 (29%) in optB88-vdW and 0.29 (25%) in RPBE. In rev-vdW-DF2, all of them were too strong. RPBE's error is mostly that of NH₃ and two alkanes, which it binds too weakly or not at all. In rev-vdW-DF2, 7 differences between them of over 0.2 eV (0.61 on average) were 25% off, and 100% had the right sign. So rev-vdW-DF2 missed our pass mark (0.2 eV and 25%, with differences under 50% off and 85% right in sign). Trends between faces are barely tested. No measured case had a halogen, a precursor or a large ligand, or was on Mo or a compound.", "A random 75 early fragments were searched again, about three times as hard and from another seed. In rev-vdW-DF2 that found a state over 0.1 eV lower (3% of a mean formation energy) in 6 of them, by at most 0.8 eV. The larger ones among them had had about 50 to 65 starts on PET-MAD, where later ones have 112."], "adsorption_energy_eV": {"reaction": "HN(CH3)2(g) → HN(CH3)2*", "rev-vdW-DF2": -1.17, "r²SCAN+rVV10": -1.34, "optB88-vdW": -1.19, "RPBE": -0.39, "range": "0.95 eV, 93% of their mean size (0.17 eV without RPBE)", "signs": "agree"}, "formation_energy_eV": {"reaction": "2 CH4(g) + NH3(g) → HN(CH3)2* + 2 H2(g)", "rev-vdW-DF2": 0.72, "r²SCAN+rVV10": 0.77, "optB88-vdW": 0.69, "RPBE": 1.8, "range": "1.11 eV, 112% of their mean size (0.08 eV without RPBE)", "signs": "agree"}, "desorption": {"about": "Whole, by detailed balance with an ideal gas, assuming that every collision sticks with no barrier, on 15 sites a nm². It may react sooner. The adsorbate's atoms vibrate harmonically on a rigid slab, with imaginary modes and those under 50 cm⁻¹ raised to that, which understates the entropy of what is loosely bound.", "°C": [200, 300, 400], "rev-vdW-DF2_zero_point_change_on_adsorbing_eV": 0.08, "free_energy_of_adsorption_at_10_Pa_eV": {"rev-vdW-DF2": [0.15, 0.4, 0.66], "r²SCAN+rVV10": [-0.03, 0.23, 0.48], "optB88-vdW": [0.13, 0.38, 0.64]}, "log10_rate_constant_per_s": {"rev-vdW-DF2": [5.7, 7.6, 8.9], "r²SCAN+rVV10": [3.8, 6.1, 7.6], "optB88-vdW": [5.5, 7.4, 8.8], "range": [1.9, 1.5, 1.3]}, "unbound_at_this_structure_or_too_weakly_bound_for_a_rate_in": ["RPBE"]}, "in_rev-vdW-DF2": {"bonded": "N to 1 Si", "bonds_to_the_slab_Å": {"N5–Si(s)": [2.02]}, "own_bonds_Å": {"C1–N5": 1.49, "N5–C7": 1.49}, "bader_charge_e": -0.01, "bader_charges_e": {"C1": 0.27, "N5": -1.16, "C7": 0.27}, "work_function_eV": {"clean": 4.74, "with_it": 3.62}, "largest_move_of_a_slab_atom_Å": 0.03, "wavenumbers_cm-1": "47 72 100 186 217 230 243 392 426 860 992 1018 1027 1093 1193 1237 1362 1382 1409 1427 1434 1447 1451 2939 2945 3017 3020 3031 3043 3271", "structure_Å": "C1 0.00 0.00 2.66; H2 0.16 0.01 3.74; H3 0.17 -1.01 2.26; H4 -1.03 0.31 2.43; N5 0.94 0.95 2.00; H6 1.90 0.60 2.11; C7 0.85 2.30 2.61; H8 1.05 2.23 3.69; H9 -0.17 2.69 2.44; H10 1.58 2.96 2.13; Si(s) 0.77 0.99 -0.01"}, "run_times": ["a search for a fragment's poses with the learned potential PET-MAD (118 atoms): 620 s on 16 vCPUs (AMD EPYC).", "relaxations with a learned potential, and not DFT (118 atoms): 20 s on one shared H100.", "rev-vdW-DF2 relaxation of a slab, 2 runs (108 to 118 atoms): 33 to 216 s each on 16 vCPUs (AMD EPYC).", "rev-vdW-DF2 single point on a slab, with a search for lower electronic states, 3 runs (108 to 118 atoms): 26 to 305 s each on 16 vCPUs (AMD EPYC).", "r²SCAN+rVV10 single point on a slab, with a search for lower electronic states, 2 runs (108 to 118 atoms): 128 to 478 s each on 16 vCPUs (AMD EPYC, Intel Xeon).", "optB88-vdW single point on a slab, with a search for lower electronic states, 2 runs (108 to 118 atoms): 47 to 73 s each on 16 vCPUs (AMD EPYC).", "RPBE single point on a slab, with a search for lower electronic states, 2 runs (108 to 118 atoms): 41 to 45 s each on 16 vCPUs (AMD EPYC).", "rev-vdW-DF2 force constants of an adsorbate by finite differences in the DFT code, 2 runs (118 atoms): 448 to 2,445 s each on 16 vCPUs (AMD EPYC, Intel Xeon)."]}